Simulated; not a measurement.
{"formula": "CaLa2Ni6Pt3", "space_group": "R-3m", "property": "relaxed structure and formation energy", "method": {"name": "r²SCAN", "program": "dft", "known_error": "On magnetic metals in our tests, it missed measured formation enthalpies by 0.08 eV per atom and volumes by 2% on average. Its competing phases and elements may have used any of our builds. Put on one zero, their energies agreed within 0.13 meV per atom in nine of ten, but about one magnetic run in fifty ended in another state."}, "notes": ["A learned potential took the relaxation's first steps, and DFT finished it. No distortion of lower symmetry was looked for, except any that an order of spins or orbitals brings, so the crystal may be unstable against one.", "The values with spin–orbit coupling rest on a further run, with no atom moved and the spins started along c. All the others leave it out.", "The hull is built from a list of measured and predicted phases of these elements, in the same method. Most of those were relaxed by a learned potential and then loosely by DFT, which in a few left the potential's cell as it was.", "In our tests the cohesive energies of 22 transition metals missed by 0.4 eV per atom on average, and a compound carries its elements' errors in proportion.", "The states at the Fermi level are averaged over about 0.1 eV.", "A label such as Pt1 counts that element's sites, in the structure's order.", "The formation energy is relative to fcc Ca, double hcp La, ferromagnetic fcc Ni and fcc Pt.", "Our list of phases has no other structure of this formula, so none was compared."], "caution": "Some of these results are doubtful; see the notes after them.", "values": {"formation_energy_eV_per_atom": -0.488, "energy_above_hull_meV_per_atom": 120, "cohesive_energy_eV_per_atom": 5.06, "band_gap_eV": 0.0, "states_at_fermi_level_per_eV_per_atom": 0.53, "unenhanced_sommerfeld_coefficient_mJ_per_K2_per_mol_of_atoms": 1.24, "density_g_per_cm3": 10.7, "volume_Å3_per_atom": 16.23, "magnetic_order": "ferromagnetic", "kind_of_order_is_decided_in_this_method": false, "net_moment_μB_per_formula_unit": 1.81, "formation_energy_with_spin_orbit_eV_per_atom": -0.48, "band_gap_with_spin_orbit_eV": 0.0, "states_at_fermi_level_with_spin_orbit_per_eV_per_atom": 0.55, "dimensions_of_bonding": 3, "is_polar": false, "nearest_neighbours_Å": {"Ni–Pt": 2.53, "La–Ni": 2.91, "Ca–Pt": 2.95}, "neighbours": {"Ca": "6 Pt at 2.95 Å, 12 Ni at 3.30 Å and 2 La at 3.47 Å", "La": "9 Ni (6 at 2.91 and 3 at 3.37 Å), 3 Pt at 3.07 Å, 3 La at 3.39 Å and 1 Ca at 3.47 Å", "Ni": "3 Pt (1 at 2.53, 1 at 2.59 and 1 at 2.66 Å), 4 Ni (2 at 2.54 and 2 at 2.58 Å), 3 La (2 at 2.91 and 1 at 3.37 Å) and 2 Ca at 3.30 Å [icosahedron]", "Pt1": "6 Ni at 2.66 Å and 6 La at 3.07 Å [icosahedron]", "Pt2": "6 Ni (3 at 2.53 and 3 at 2.59 Å), 3 Ca at 2.95 Å and 3 Pt at 2.95 Å"}, "lowest_mixture_of_other_formulas": [{"formula": "LaNi4Pt", "space_group": "Cmmm", "share_of_atoms": 0.65, "formation_energy_eV_per_atom": -0.446, "structure_is_from": "the Materials Project"}, {"formula": "CaLaPt2", "space_group": "Amm2", "share_of_atoms": 0.2, "formation_energy_eV_per_atom": -1.148, "structure_is_from": "Alexandria"}, {"formula": "Ca4Ni3Pt5", "space_group": "P2/m", "share_of_atoms": 0.1, "formation_energy_eV_per_atom": -0.768, "structure_is_from": "our own calculations"}, {"formula": "LaNi5", "space_group": "P6/mmm", "share_of_atoms": 0.05, "formation_energy_eV_per_atom": -0.235, "structure_is_from": "the Materials Project"}], "energy_above_that_mixture_meV_per_atom": 120}, "structure": {"cell": {"a": 5.116, "c": 25.773}, "sites": [["Ca", "3a", 0, 0, 0], ["La", "6c", 0, 0, 0.1345], ["Ni", "18h", 0.1655, 0.8345, 0.2523], ["Pt", "3b", 0, 0, 0.5], ["Pt", "6c", 0, 0, 0.3321]], "relaxed_in": "r²SCAN", "before_relaxation": {"source": "a calculated one from the Open Quantum Materials Database", "space_group": "R-3m", "cell": {"a": 5.15, "c": 25.726}, "sites": [["Ca", "3a", 0, 0, 0], ["La", "6c", 0, 0, 0.1354], ["Ni", "18h", 0.1651, 0.8349, 0.2511], ["Pt", "3b", 0, 0, 0.5], ["Pt", "6c", 0, 0, 0.3323]]}}, "notes_on_the_results": {"notes": ["The magnetic order is undecided, since the lowest states are too close to rank with confidence. DFT often gives a metal weak moments that the real one lacks, so this one's may not be real."]}, "run_times": {"relaxation_and_ground_state": ["The learned potential PET-OMat, first guess at the structure, which DFT may not use (12 atoms): 7 s on 4 vCPUs (AMD EPYC).", "r²SCAN single point, 3 runs (12 atoms): from 12 s (49 k-points, spin-polarised) to 21 s (256 k-points, spin-polarised, light settings) on 4 vCPUs, summing to 46 s.", "r²SCAN single point, 11 runs (spin-polarised): from 11 s (12 atoms, 256 k-points, light settings) to 85 s (24 atoms, 128 k-points, light settings) on 16 vCPUs, summing to 5.7 min.", "r²SCAN relaxation (12 atoms, 242 k-points, spin-polarised, 5 steps): 12 s on 16 vCPUs (AMD EPYC).", "r²SCAN single point (12 atoms, 256 k-points, spin-polarised, light settings): 3.2 min on 4 vCPUs (Intel Xeon).", "r²SCAN single point, 3 runs (spin-polarised, light settings): from 1.7 min (24 atoms, 128 k-points) to 6.5 min (12 atoms, 256 k-points) on 16 vCPUs (Intel Xeon), summing to 11 min.", "r²SCAN single point with band energies (12 atoms, 512 k-points, bands at 150 k-points, spin-polarised): 19 s on 16 vCPUs (AMD EPYC).", "r²SCAN single point with density of states (12 atoms, 108 k-points, 864-point k-mesh for the density of states, spin-polarised): 14 s on 16 vCPUs (Intel Xeon).", "r²SCAN+SOC single point with density of states (12 atoms, 108 k-points, 864-point k-mesh for the density of states): 60 s on 16 vCPUs (Intel Xeon).", "Together these used 5.1 vCPU-hours."]}}